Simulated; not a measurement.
{"material": "amorphous Ge₄₁Se₅₉", "nominal_atomic_percent": {"Ge": 41.0, "Se": 59.0}, "how_its_cells_were_made": "A learned potential (a NEP) cooled 6 melts of about 100 atoms (starting temperature 1200 K) at 0.7 K/ps, under 0.3 GPa, and another, PET-MAD, annealed them. VASP, in r²SCAN+rVV10 without spin, then relaxed each glass's atoms and volume at 0 K. The melts were cooled under a load, which was chosen to bring six trial glasses near their measured densities. So fast a quench leaves more disorder than a real glass has, and the composition may really crystallise or unmix.", "cell": "Number 6 of 6. One cell's values scatter about the glass's.", "atoms_in_the_cell": {"Ge": 41, "Se": 59}, "structure": {"method": "A learned potential's quench, last relaxed in r²SCAN+rVV10 by our DFT code.", "cubic_cell_side_angstrom": 14.196, "positions_angstrom": {"Ge": [[8.18, 6.84, 10.72], [9.65, 10.24, 11.55], [9.9, 13.15, 0.55], [5.51, 8.66, 6.6], [10.59, 5.39, 0.97], [0.92, 3.69, 13.45], [4.98, 5.12, 12.14], [9.46, 12.77, 4.5], [6.47, 9.74, 9.25], [11.72, 12.14, 8.22], [0.3, 13.62, 9.57], [0.72, 10.62, 2.97], [5.36, 2.87, 4.57], [2.44, 8.11, 9.84], [8.22, 1.93, 5.27], [13.72, 7.62, 0.1], [11.44, 4.33, 5.97], [4.3, 5.0, 1.3], [3.55, 12.04, 1.07], [3.88, 2.3, 10.5], [7.6, 7.21, 0.29], [7.32, 1.9, 11.73], [0.64, 10.78, 14.06], [2.49, 9.97, 6.06], [3.99, 10.4, 12.41], [11.48, 14.13, 10.97], [3.28, 11.98, 8.74], [8.97, 10.06, 3.17], [3.85, 1.36, 14.0], [9.85, 5.8, 8.22], [8.61, 6.18, 3.82], [14.16, 10.29, 7.08], [2.12, 6.33, 5.97], [1.17, 5.9, 9.34], [9.12, 13.35, 10.58], [2.73, 2.86, 6.9], [11.95, 1.02, 5.21], [13.84, 3.75, 5.26], [10.38, 2.05, 13.58], [12.3, 8.52, 2.1], [12.09, 5.25, 11.6]], "Se": [[7.53, 6.23, 8.49], [2.04, 5.34, 0.77], [8.76, 14.08, 6.36], [6.71, 3.26, 6.52], [6.87, 1.47, 3.38], [13.71, 1.95, 3.77], [13.2, 9.63, 12.9], [9.77, 2.69, 11.43], [12.04, 9.72, 8.07], [7.49, 0.52, 9.66], [8.28, 5.02, 1.48], [7.7, 5.42, 12.5], [11.16, 6.89, 13.42], [7.86, 12.18, 2.78], [8.61, 1.1, 0.56], [0.37, 7.19, 7.26], [12.67, 12.08, 10.64], [5.42, 10.64, 0.03], [1.71, 9.17, 1.28], [3.26, 1.8, 4.84], [7.32, 8.9, 11.53], [4.73, 11.05, 6.81], [9.14, 11.33, 9.34], [14.01, 12.27, 1.51], [2.42, 3.91, 11.37], [11.82, 3.41, 0.74], [13.31, 9.36, 4.16], [4.7, 7.84, 8.89], [4.92, 14.15, 1.3], [14.07, 12.88, 7.18], [10.5, 9.94, 1.37], [3.05, 8.28, 12.19], [11.22, 6.46, 3.04], [3.39, 1.2, 8.47], [5.35, 3.31, 14.1], [10.86, 6.64, 6.27], [5.87, 3.59, 10.25], [9.81, 10.57, 5.34], [3.73, 4.97, 7.2], [1.6, 1.56, 0.28], [1.51, 10.29, 9.34], [5.2, 5.02, 3.54], [13.88, 6.8, 11.1], [10.69, 3.59, 8.13], [8.51, 12.26, 12.66], [3.6, 7.91, 4.91], [11.93, 0.22, 13.34], [10.54, 6.99, 10.19], [0.41, 3.02, 7.37], [12.83, 1.35, 9.7], [10.15, 3.07, 4.31], [2.37, 11.63, 4.24], [7.4, 8.31, 3.2], [5.15, 7.07, 0.63], [11.36, 13.65, 3.43], [4.36, 0.43, 11.86], [1.1, 5.23, 4.12], [2.27, 12.1, 12.84], [5.09, 11.42, 10.5]]}}, "density": {"method": "The volume that VASP's r²SCAN+rVV10 gave after the learned potential's quench.", "known_error": "It was about 4% under the measured density in 32 chalcogenide glasses and films.", "g_per_cm3": 4.43}, "thermal_conductivity": {"method": "Calculated by the harmonic theory of Allen and Feldman, in r²SCAN+rVV10 without spin, by our plane-wave PAW DFT code. That relaxed the cell's atoms again at its volume, to 0.003 eV/Å, and found its force constants by perturbation theory, at 300 eV and Γ. They were interpolated to 4×4×4 wavevectors, with the long-ranged forces of the Born charges. A mode's diffusivity sums its couplings to the others by the heat flux, and we gave that sum's delta function a Gaussian's standard deviation of 0.41 meV, which is four spacings of the lower half of the modes. The modes have Bose–Einstein statistics, and the structure is frozen at every temperature. Anharmonicity, the long free paths of sound waves, any electrons' heat and a film's interfaces are left out.", "known_error": "It usually reads low, and it failed its check on changes. For about 35 chalcogenide glasses and films at room temperature, it gave a median of about 0.75 of the measured value, and 0.6 to 1.15 for eight in ten. Most bulk selenides read about 0.7, as did Ge₂Sb₂Te₅, the best-measured film, while one laboratory's films and two Te-rich glasses mostly read high. It followed the changes among bulk Ge–Ga–Se glasses, but among like tellurides it did worse than assuming none. Other temperatures are unchecked, and many such glasses soften or crystallise below 600 K.", "at_300_k_w_per_m_k": 0.162, "along_x_y_and_z_at_300_k_w_per_m_k": [0.158, 0.166, 0.162], "by_temperature_w_per_m_k": {"100 K": 0.143, "150 K": 0.154, "200 K": 0.158, "250 K": 0.161, "300 K": 0.162, "400 K": 0.164, "500 K": 0.164, "600 K": 0.165}}, "dielectric_response": {"method": "Perturbation theory in r²SCAN+rVV10 by our DFT code, on one shifted k-point, with the ions' part from the harmonic modes at Γ. One soft mode can dominate that part in a cell.", "known_error": "These weren't checked against measurements, and defect levels in a quenched cell's gap can inflate them. In 99 chalcogenide cells the electronic constant was a median 6% above that of a method in VASP, and the static one 9%.", "electronic_dielectric_constant": 7.89, "static_dielectric_constant": 14.4, "mean_born_charges_e": {"Ge": 2.26, "Se": -1.57}}, "run_times": ["r²SCAN+rVV10 relaxation, perturbation theory with a field and Allen–Feldman sums in our DFT code (100 atoms): 1,235 s on 16 vCPUs (AMD EPYC)."]}